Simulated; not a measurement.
{"formula": "CsBiGeS4", "space_group": "P2_1/c", "property": "the band gap in the modified Becke–Johnson potential, a semilocal stand-in for a hybrid", "method": {"name": "the mBJ potential, starting from the crystal as relaxed in r²SCAN+rVV10", "program": "VASP 6.6.1", "run_in": "mBJ", "in_general": "Tran and Blaha's potential (2009) is made for gaps. It is self-consistent on the ground state's structure and magnetic order, without spin–orbit coupling. In our tests against measured gaps, it erred by 0.2 eV without bias for 29 common s–p semiconductors, where r²SCAN was 0.55 too low. mBJ averaged 0.7 too low for wide-gap insulators, 0.4 for empty d shells and 1.3 for copper(I). Open d shells can be far off. VASP gives the potential and its levels, and our own scripts find the band edges.", "caveats": ["The authors of mBJ fitted its two parameters to the measured band gaps of 23 solids, and this crystal may have been among them."]}, "values": {"band_gap_in_mBJ_in_eV": 2.48, "excess_of_the_least_direct_gap_over_the_band_gap_in_mBJ_in_eV": 0.17}, "structure": {"cell": {"a": 6.543, "b": 6.847, "c": 18.995, "beta": 111.41}, "sites": [["Cs", "4e", 0.2103, 0.2523, 0.4667], ["Bi", "4e", 0.3166, 0.7054, 0.2766], ["Ge", "4e", 0.1228, 0.2267, 0.6621], ["S", "4e", 0.1471, 0.1689, 0.7806], ["S", "4e", 0.2267, 0.7547, 0.4096], ["S", "4e", 0.3127, 0.5157, 0.1402], ["S", "4e", 0.3007, 0.008, 0.1496]], "relaxed_in": "r²SCAN+rVV10", "starting_structure": "a measured one from the Crystallography Open Database"}, "notes_on_the_results": {"notes": ["Band gap in mBJ, by VASP, on the structure that r²SCAN+rVV10 gave: 2.48 eV, indirect, from a point near k = (0.2, 0.18, 0.21) to the zone-boundary point k = (0.5, 0, −1). The least direct gap is 2.66 eV, at the zone-boundary point k = (0.5, 0, −1). Here k is in the reciprocal axes of the conventional cell.", "The potential's strength c, which follows from the cell's mean of |∇ρ|/ρ, is 1.27. Becke and Johnson's own potential has c = 1.", "Band gap in r²SCAN+rVV10 itself, by our DFT code in the ground state: 2.11 eV, indirect, from a point near k = (0.21, 0.17, 0.25) to the zone-boundary point k = (0.5, 0, −1)."]}, "run_times": {"this_calculation": ["VASP, mBJ ground state and band-edge search (28 atoms, 12 k-points): 26 min on 16 vCPUs (AMD EPYC)."]}}